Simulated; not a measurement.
{"formula": "NaLiCO3", "space_group": "P-6", "property": "band gap", "method": {"name": "HSE06, without phonons or spin–orbit coupling, but for the values that name the coupling", "program": "dft"}, "values": {"band_gap_eV": 6.54, "gap_type": "indirect", "valence_top_at": "A", "conduction_bottom_at": "Γ", "least_direct_gap_eV": 6.58, "least_direct_gap_at": "Γ", "band_gap_with_spin_orbit_eV": 6.54}, "structure": {"cell": {"a": 14.302, "c": 3.28}, "sites": [["Na", "3j", 0.077, 0.2175, 0], ["Na", "3j", 0.1077, 0.5358, 0], ["Na", "3j", 0.4526, 0.2127, 0], ["Li", "3k", 0.2093, 0.7685, 0.5], ["Li", "3k", 0.2275, 0.1413, 0.5], ["Li", "3k", 0.5126, 0.414, 0.5], ["C", "1b", 0, 0, 0.5], ["C", "1d", "1/3", "2/3", 0.5], ["C", "1f", "2/3", "1/3", 0.5], ["C", "3j", 0.0151, 0.6804, 0], ["C", "3k", 0.3421, 0.0119, 0.5], ["O", "3j", 0.1165, 0.7107, 0], ["O", "3j", 0.2493, 0.233, 0], ["O", "3j", 0.4213, 0.3659, 0], ["O", "3k", 0.0813, 0.3376, 0.5], ["O", "3k", 0.0938, 0.0081, 0.5], ["O", "3k", 0.2403, 0.5799, 0.5], ["O", "3k", 0.3351, 0.0983, 0.5], ["O", "3k", 0.4355, 0.019, 0.5], ["O", "3k", 0.5722, 0.3232, 0.5]], "relaxed_in": "r²SCAN", "starting_structure": "a calculated one from the Materials Project"}, "ground_state": {"method": "r²SCAN", "program": "dft", "energy_above_hull_meV_per_atom": 0, "band_gap_eV": 5.27, "magnetic_order": "none"}, "notes_on_the_results": {"notes": ["Spin–orbit coupling doesn't change the gap in r²SCAN on this structure, and so is taken not to change HSE06's."], "on_the_method": {"known_error": "In our tests on 19 crystals other than halides to which it gave over 6 eV, HSE06 missed the measured gap, mostly an edge of absorption, by 0.65 eV on average, and was usually too narrow."}}, "run_times": {"this_property": ["HSE06 single point with band energies (54 atoms, 24 k-points, bands at 2 k-points): 61 s on 32 vCPUs (AMD EPYC).", "r²SCAN+SOC single point with band energies (54 atoms, 28 k-points, with a search for the band edges over many further k-points): 2.3 min on 16 vCPUs (AMD EPYC).", "Together these used 69 vCPU-minutes.", "Of these, the runs added for a study of the band edges with spin–orbit coupling (methods run: r²SCAN+SOC) used 36 vCPU-minutes.", "A calculation may also rest on runs that weren't added for it."]}}